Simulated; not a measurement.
{"material": "amorphous SiO₂/largely crystalline HfO₂ with an oxide layer of 75% Yb and 25% In", "family": "dipole layers between amorphous silica and largely crystalline hafnia", "design": {"dopant": "Yb", "codopant": "In", "share": 25}, "added_cations_1e14_per_cm2": {"In": 1.81, "Yb": 5.44}, "method": "Learned potentials made this structure. NEP89 quenched the two films, and PET-MAD relaxed them, and then, with every mass set to 25 u, melted the middle of the stack at 5000 K, held it at 3200 K for 4.5 ps, cooled it to 1400 K in 9 ps and then to 100 K, and relaxed it. r²SCAN in VASP at 420 eV (PAW, Γ point, dipole correction) then relaxed it for up to 12 steps, towards 0.12 eV/Å. Atoms tagged 0 stayed where the potentials put them, and those tagged 2 moved as one body. A threshold shift is the vacuum step of a blank, which is the same stack with a layer of HfO₂, less this stack's. The learned potential is poor for open 4f shells, so it melted Lu in place of Yb, and only the DFT relaxation tells the two apart. There Yb is trivalent, with its 4f electrons held in the core, so their levels are left out of the gap. Our DFT code has no PAW file of Eu, Gd or Yb with 4f in the core, so VASP calculated these cells. The undoped ones are our DFT code's.", "check_against_measurements": "This method missed its check: for six elements, differences between mean shifts were 0.32 V off, where 0.25 was allowed and predicting no change gives 0.44. That supports a large change's direction, and not its size. The other quantities are unchecked. No measured shift was compared for In. No measured shift was compared for Yb.", "limits": "There is no silicon channel, gate metal or fixed charge, and the layer was put at the interface by hand. The potentials have no explicit long-range electrostatics. PET-MAD's energies favour large dipoles more than r²SCAN's do, so it probably exaggerates differences between layers. The slab's free faces can set its gap. The melt's height is fixed by an assumed volume for each oxide, which the added thickness mostly repeats.", "note": "This is one small glass. Its step scatters from glass to glass by 0.6 to 1.2 V, depending on the layer, so only the mean of many is a prediction. A state's shares are of its weight inside VASP's PAW spheres, and another division would give other shares.", "zero_of_the_shifts": "The blank only adds HfO₂ to HfO₂, which should shift nothing, yet its vacuum step lies 0.26 ± 0.05 V from that of the stack with no layer, for an unknown cause. So the zero of these shifts is unsure by about that much, and those from the blank were mostly more negative than the measured ones. This layer's mean shift is negative from the blank and positive from the stack with no layer, so the calculation doesn't show which way it moves a threshold.", "threshold_shift_of_all_cells_V": {"mean": -0.165, "standard_error": 0.072, "cells": 125, "mean_from_the_stack_with_no_layer": 0.103}, "r2SCAN": {"vacuum_step_hafnia_less_silica_eV": -0.195, "slab_gap_eV": 3.024, "highest_filled_state_shares": {"O": 0.94, "Si": 0.0, "Hf": 0.06, "Yb": 0.0, "In": 0.0}, "lowest_empty_state_shares": {"O": 0.33, "Si": 0.02, "Hf": 0.17, "Yb": 0.07, "In": 0.41}, "threshold_shift_V": -1.157, "largest_force_left_eV_per_angstrom": 0.176, "dopants": {"In": {"effective_coordination_number": 3.97, "oxygen_bond_angstrom": 2.095, "share_of_its_oxygens_on_Si": 0.33, "share_of_its_oxygens_on_Hf": 0.56}, "Yb": {"effective_coordination_number": 4.65, "oxygen_bond_angstrom": 2.152, "share_of_its_oxygens_on_Si": 0.48, "share_of_its_oxygens_on_Hf": 0.68}}, "Si_O_Si_bridges": 41, "oxygens_on_one_Si": 14, "O_O_bonds": 0}, "structure_from_the_learned_potentials": {"cell_angstrom": [10.5, 10.5, 29.0], "elements": "O O O O Si O O Si O Si O Si O O O O O Si Si O O Si Si Si O Si O O O Si O O O Si Si O O O Si O Si O O Si O Si O O Si O O O O O Si O O O O O O Si O Si Si O O O Si O O Si O O Hf O O O O O Hf O Hf Hf O O O Hf Hf O Hf Hf O O Hf Hf O O O O O O O O O Hf O O Hf Hf O O O O O O O Hf O O O Hf Hf Hf O Hf Hf O O O Hf O O O Hf O O O Hf O Hf O Hf O O Yb O Yb O In O Yb O In O Yb Yb O O Yb O O O O", "tags": "11101010110011101010101001111111010100000111000000000001100111001111000111221212221211212222211111112212122121221211212111211122221221122111212211111111111111111111", "positions_angstrom": [[2.689, 6.034, 11.586], [6.072, 8.148, 14.283], [8.23, 4.178, 11.409], [5.884, 2.443, 5.585], [1.146, 1.872, 11.718], [0.564, 1.267, 5.5], [5.181, 5.787, 13.533], [8.22, 1.629, 8.385], [7.756, 8.285, 9.74], [3.832, 5.486, 10.525], [4.979, 0.571, 7.35], [3.121, 4.092, 7.768], [6.504, 10.177, 12.639], [0.746, 9.511, 9.771], [0.982, 8.071, 11.948], [8.508, 2.124, 5.345], [9.541, 10.0, 11.723], [9.2, 8.319, 5.962], [1.64, 8.382, 9.038], [8.0, 7.351, 5.356], [5.526, 0.262, 10.223], [5.835, 0.018, 8.603], [6.794, 9.56, 14.268], [1.862, 1.843, 8.862], [3.276, 1.653, 5.716], [4.492, 7.89, 9.047], [8.351, 1.835, 9.933], [3.193, 4.933, 9.158], [0.022, 5.556, 11.476], [1.188, 6.615, 11.194], [8.831, 5.977, 9.436], [1.218, 6.93, 9.618], [7.012, 6.582, 7.633], [8.841, 5.345, 15.532], [3.934, 6.487, 6.254], [3.164, 8.688, 9.532], [9.583, 1.3, 7.582], [5.411, 6.386, 5.56], [4.66, 1.943, 6.534], [0.157, 7.94, 5.313], [6.974, 6.236, 6.032], [1.529, 0.255, 11.992], [3.297, 1.964, 9.753], [8.912, 5.591, 11.02], [1.915, 0.639, 7.77], [9.534, 1.0, 5.978], [1.792, 3.168, 7.9], [2.84, 7.321, 5.395], [8.152, 7.243, 8.593], [7.395, 0.229, 8.197], [2.162, 9.77, 5.509], [4.149, 7.168, 7.696], [7.429, 4.682, 5.713], [3.195, 5.057, 6.48], [1.643, 8.293, 5.892], [4.005, 9.652, 12.458], [4.823, 6.744, 10.205], [9.048, 9.944, 5.711], [7.467, 2.858, 7.627], [8.374, 9.324, 14.201], [4.57, 4.119, 11.134], [5.133, 0.134, 11.81], [4.41, 3.12, 7.624], [1.981, 0.748, 6.125], [3.785, 2.652, 11.158], [0.787, 1.874, 10.104], [5.593, 8.925, 8.597], [2.4, 2.859, 11.965], [7.337, 3.072, 6.019], [9.196, 7.953, 7.565], [1.437, 8.235, 7.489], [0.517, 9.556, 11.374], [4.14, 3.297, 19.782], [10.056, 5.891, 19.003], [2.195, 0.585, 23.259], [0.443, 6.983, 23.684], [0.493, 0.252, 18.904], [2.198, 9.831, 21.675], [7.029, 3.325, 19.882], [5.696, 9.839, 21.672], [9.194, 0.586, 23.257], [5.696, 7.312, 21.872], [9.33, 9.618, 19.567], [5.695, 0.588, 23.256], [0.525, 3.294, 19.879], [7.734, 5.272, 16.802], [5.695, 2.062, 21.866], [0.513, 2.384, 15.298], [7.446, 8.425, 22.155], [7.446, 4.543, 23.628], [5.695, 5.838, 23.26], [0.447, 3.171, 22.157], [3.946, 4.542, 23.632], [3.808, 9.536, 15.288], [5.717, 8.247, 19.444], [1.179, 5.109, 19.742], [6.046, 10.22, 18.636], [3.173, 0.364, 18.093], [5.048, 4.874, 17.489], [2.319, 5.032, 18.212], [0.445, 4.541, 23.629], [9.196, 7.307, 21.863], [0.458, 8.486, 20.09], [7.448, 6.985, 23.682], [7.632, 8.562, 20.071], [7.446, 3.175, 22.155], [2.195, 7.304, 21.869], [9.524, 6.762, 15.983], [3.944, 8.423, 22.159], [8.622, 6.712, 18.045], [7.446, 9.793, 23.63], [0.444, 9.79, 23.626], [7.694, 5.398, 14.394], [2.195, 2.054, 21.868], [3.91, 8.865, 20.102], [5.247, 1.801, 17.232], [3.943, 6.984, 23.687], [5.612, 4.811, 19.471], [9.196, 2.057, 21.868], [9.051, 8.68, 17.738], [4.386, 6.446, 19.544], [2.553, 10.305, 13.991], [3.945, 3.174, 22.157], [5.783, 5.413, 15.631], [6.317, 0.078, 15.432], [2.122, 9.507, 19.346], [2.195, 5.834, 23.261], [5.695, 4.59, 21.674], [3.945, 1.734, 23.683], [3.947, 9.792, 23.632], [4.756, 10.2, 17.009], [7.444, 1.736, 23.681], [9.193, 9.834, 21.672], [2.203, 8.057, 18.001], [6.79, 1.676, 18.774], [9.196, 4.584, 21.671], [0.445, 1.732, 23.687], [3.966, 6.475, 15.702], [3.519, 6.612, 17.686], [2.167, 1.613, 14.523], [9.195, 5.837, 23.255], [1.378, 2.632, 17.076], [0.446, 8.42, 22.154], [2.198, 4.583, 21.676], [7.999, 2.31, 17.351], [6.966, 2.123, 15.521], [10.496, 2.281, 12.75], [7.939, 8.655, 11.716], [5.044, 8.181, 17.535], [8.643, 2.11, 11.847], [1.106, 9.201, 14.532], [9.867, 9.114, 15.678], [4.724, 1.703, 12.083], [3.261, 2.565, 18.046], [8.164, 6.645, 11.972], [10.068, 2.038, 18.334], [6.618, 4.376, 12.896], [6.899, 6.406, 19.046], [8.508, 0.921, 19.432], [4.179, 7.526, 13.89], [9.969, 0.908, 15.943], [5.671, 3.641, 14.946], [7.473, 2.384, 13.45], [9.81, 4.055, 15.387]]}, "structure_after_r2SCAN": {"cell_angstrom": [10.5, 10.5, 29.0], "elements": "O O O O Si O O Si O Si O Si O O O O O Si Si O O Si Si Si O Si O O O Si O O O Si Si O O O Si O Si O O Si O Si O O Si O O O O O Si O O O O O O Si O Si Si O O O Si O O Si O O Hf O O O O O Hf O Hf Hf O O O Hf Hf O Hf Hf O O Hf Hf O O O O O O O O O Hf O O Hf Hf O O O O O O O Hf O O O Hf Hf Hf O Hf Hf O O O Hf O O O Hf O O O Hf O Hf O Hf O O Yb O Yb O In O Yb O In O Yb Yb O O Yb O O O O", "tags": "11101010110011101010101001111111010100000111000000000001100111001111000111221212221211212222211111112212122121221211212111211122221221122111212211111111111111111111", "positions_angstrom": [[2.692, 6.093, 11.559], [5.816, 8.181, 14.484], [8.128, 4.38, 11.388], [5.884, 2.443, 5.585], [1.007, 1.988, 11.615], [0.564, 1.267, 5.5], [5.042, 6.15, 13.077], [8.22, 1.629, 8.385], [7.706, 8.278, 9.721], [3.836, 5.505, 10.536], [4.979, 0.571, 7.35], [3.121, 4.092, 7.768], [6.241, 10.105, 12.632], [0.736, 9.537, 9.737], [1.019, 8.113, 11.901], [8.508, 2.124, 5.345], [9.53, 10.046, 11.686], [9.2, 8.319, 5.962], [1.628, 8.391, 9.035], [8.0, 7.351, 5.356], [5.496, 0.334, 10.204], [5.835, 0.018, 8.603], [6.56, 9.583, 14.274], [1.862, 1.843, 8.862], [3.276, 1.653, 5.716], [4.491, 7.883, 9.046], [8.349, 1.87, 9.923], [3.2, 4.931, 9.165], [0.091, 5.492, 11.427], [1.184, 6.633, 11.17], [8.878, 6.002, 9.403], [1.185, 6.939, 9.593], [7.012, 6.582, 7.633], [8.66, 5.685, 15.228], [3.934, 6.487, 6.254], [3.155, 8.666, 9.534], [9.583, 1.3, 7.582], [5.411, 6.386, 5.56], [4.66, 1.943, 6.534], [0.157, 7.94, 5.313], [6.974, 6.236, 6.032], [1.447, 0.391, 11.883], [3.268, 1.95, 9.756], [8.989, 5.694, 11.005], [1.915, 0.639, 7.77], [9.534, 1.0, 5.978], [1.792, 3.168, 7.9], [2.84, 7.321, 5.395], [8.152, 7.243, 8.593], [7.395, 0.229, 8.197], [2.162, 9.77, 5.509], [4.149, 7.168, 7.696], [7.429, 4.682, 5.713], [3.195, 5.057, 6.48], [1.643, 8.293, 5.892], [3.771, 9.658, 12.266], [4.851, 6.731, 10.175], [9.048, 9.944, 5.711], [7.467, 2.858, 7.627], [8.136, 9.364, 14.073], [4.534, 4.104, 11.138], [4.956, 0.132, 11.741], [4.41, 3.12, 7.624], [1.981, 0.748, 6.125], [3.671, 2.68, 11.163], [0.703, 1.942, 10.008], [5.571, 8.939, 8.611], [2.247, 3.01, 11.844], [7.337, 3.072, 6.019], [9.196, 7.953, 7.565], [1.437, 8.235, 7.489], [0.501, 9.594, 11.34], [3.93, 3.685, 19.424], [9.872, 6.271, 18.639], [1.955, 1.032, 22.882], [0.203, 7.431, 23.307], [0.22, 0.648, 18.563], [1.959, 10.279, 21.298], [6.804, 3.727, 19.534], [5.456, 10.286, 21.295], [8.954, 1.034, 22.88], [5.456, 7.759, 21.496], [9.078, 10.02, 19.226], [5.455, 1.036, 22.879], [0.313, 3.72, 19.527], [7.538, 5.666, 16.496], [5.455, 2.509, 21.489], [0.268, 2.665, 15.004], [7.206, 8.873, 21.778], [7.206, 4.991, 23.252], [5.455, 6.286, 22.884], [0.207, 3.619, 21.78], [3.707, 4.99, 23.255], [3.679, 9.824, 15.046], [5.474, 8.594, 19.142], [0.991, 5.519, 19.388], [5.771, 10.584, 18.364], [2.897, 0.737, 17.786], [4.902, 5.348, 17.156], [2.128, 5.37, 17.861], [0.205, 4.989, 23.252], [8.956, 7.754, 21.486], [0.207, 8.89, 19.73], [7.208, 7.433, 23.306], [7.392, 8.971, 19.715], [7.206, 3.623, 21.778], [1.955, 7.752, 21.492], [9.372, 7.087, 15.696], [3.704, 8.871, 21.782], [8.405, 7.074, 17.739], [7.206, 10.241, 23.254], [0.204, 10.238, 23.249], [7.502, 5.73, 14.096], [1.956, 2.502, 21.491], [3.658, 9.254, 19.736], [4.975, 2.129, 16.905], [3.703, 7.432, 23.31], [5.397, 5.22, 19.131], [8.957, 2.505, 21.491], [8.818, 9.031, 17.43], [4.131, 6.808, 19.22], [2.385, 10.574, 13.833], [3.705, 3.622, 21.78], [5.632, 5.904, 15.336], [6.159, 0.254, 15.314], [1.862, 9.894, 19.01], [1.955, 6.282, 22.884], [5.455, 5.037, 21.297], [3.705, 2.182, 23.306], [3.707, 10.24, 23.256], [4.504, 10.512, 16.777], [7.204, 2.183, 23.304], [8.953, 10.282, 21.296], [1.992, 8.426, 17.673], [6.5, 2.043, 18.498], [8.956, 5.031, 21.294], [0.205, 2.18, 23.31], [3.68, 6.718, 15.359], [3.303, 6.978, 17.338], [1.969, 1.873, 14.352], [8.955, 6.285, 22.878], [1.064, 2.979, 16.794], [0.206, 8.868, 21.778], [1.958, 5.031, 21.299], [7.689, 2.67, 17.052], [6.565, 2.407, 15.319], [10.346, 2.407, 12.636], [7.898, 8.789, 11.697], [4.824, 8.499, 17.242], [8.45, 2.312, 11.82], [0.97, 9.433, 14.322], [9.72, 9.414, 15.466], [4.486, 1.66, 12.121], [2.949, 2.938, 17.751], [8.508, 6.902, 11.926], [9.773, 2.438, 18.044], [6.378, 4.582, 12.722], [6.691, 6.783, 18.757], [8.219, 1.301, 19.098], [3.9, 7.742, 13.585], [9.722, 1.196, 15.63], [5.482, 4.094, 14.676], [7.115, 2.538, 13.26], [9.612, 4.374, 15.074]]}, "run_times": ["melt and quench of 2 cells with the learned potential PET-MAD, 64 runs (164 atoms): 4,088 to 6,541 s each on 4 vCPUs (AMD EPYC).", "r²SCAN relaxation in VASP, 127 runs (164 atoms): 902 to 9,894 s each on 16 vCPUs (AMD EPYC, Intel Xeon).", "HSE06 single point in VASP, 4 runs (164 atoms): 1,234 to 2,274 s each on 16 vCPUs (AMD EPYC).", "r²SCAN relaxation in VASP, with no result as it passed its time limit: 24,004 s on 16 vCPUs (AMD EPYC)."]}